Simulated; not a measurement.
{"formula": "YPd2B2C", "space_group": "I4/mmm", "property": "plasma frequency and Fermi velocity", "method": {"name": "r²SCAN", "program": "The DFT code and BoltzTraP2 26.3.1", "known_error": "In our tests on 28 metals, its plasma frequencies missed the measured ones by 13% in the median and were mostly too high, most of all in the magnets Fe and FeSn, at 1.7 and 2.6 times the measured."}, "notes": ["BoltzTraP2 interpolated the bands from 1624 irreducible k-points. The sums over the Fermi surface are at 300 K, without spin–orbit coupling. The plasma frequency is Drude's, unscreened. All electrons are taken to have one mean free path λ, which isn't calculated. Correlations that make electrons heavier are left out."], "values": {"plasma_frequency_eV": 4.96, "rms_fermi_velocity_1e5_m_per_s": 4.96, "resistivity_times_mean_free_path_1e-16_ohm_m2": 11.1, "lowest_plasma_frequency_eV": 4.88, "highest_plasma_frequency_eV": 5.11, "resistivity_times_mean_free_path_along_best_axis_1e-16_ohm_m2": 10.8, "resistivity_times_mean_free_path_along_worst_axis_1e-16_ohm_m2": 11.2}, "structure": {"cell": {"a": 3.751, "c": 10.8}, "sites": [["Y", "2a", 0, 0, 0], ["Pd", "4d", 0, 0.5, 0.25], ["B", "4e", 0, 0, 0.364], ["C", "2b", 0, 0, 0.5]], "relaxed_in": "r²SCAN", "starting_structure": "a calculated one from the Materials Cloud three-dimensional crystals database, as copied in the data set Massive Atomic Diversity"}, "ground_state": {"method": "r²SCAN", "program": "dft", "energy_above_hull_meV_per_atom": 64, "magnetic_order": "none"}, "notes_on_the_results": {"notes": ["The plasma frequency is 4.88 eV in the ab plane and 5.11 along c, with a root mean square of 4.96.", "The resistivity times λ is 11.2 × 10⁻¹⁶ Ω m² in the ab plane and 10.8 along c, with a harmonic mean of 11.1."]}, "run_times": {"this_property": ["r²SCAN single point with band energies, 5 runs (6 atoms, 576 k-points): from 7 s (bands at 89 k-points) to 13 s (bands at 320 k-points) on 4 vCPUs (Intel Xeon), summing to 53 s.", "r²SCAN single point with band energies, 2 runs (6 atoms, 576 k-points): 4 s (bands at 556 k-points) and 9 s (bands at 1,624 k-points) on 16 vCPUs (AMD EPYC).", "BoltzTraP2, band interpolation and Boltzmann transport, 4 runs (6 atoms, 4 bands): from 10 s (89 irreducible k-points) to 21 s (1,624 irreducible k-points) on 4 vCPUs (Intel Xeon), summing to 52 s.", "Together these used 10 vCPU-minutes."]}}